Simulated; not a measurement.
{"title": "C₂H₅* + H* → C₂H₆(g), at two top atoms that face each other across a trough (Ga–C₂H₅ and N–H) on GaN(10-10)", "sort": "recombinative desorption", "process": "epitaxy on GaN from the vapour, or its doping, pretreatment or contamination", "equation": "C₂H₅* + H* → C₂H₆(g)", "surface": "GaN(10-10): the unreconstructed m-plane. It is clean but for the reacting site. The site is two top atoms that face each other across a trough (Ga and N), of which the first bears C₂H₅ and the second H. In the equation, * marks a group on the surface.", "series": [{"series": "recombinative desorption, as the reaction changes (crystal: GaN; face: (10-10); cover of the other sites: none; site: two top atoms that face each other across a trough)", "what_changes": "the reaction", "here": "C₂H₅* + H* → C₂H₆(g), at two top atoms that face each other across a trough (Ga–C₂H₅ and N–H)"}, {"series": "recombinative desorption, as the site changes (reaction: C₂H₅* + H* → C₂H₆(g); crystal: GaN; face: (10-10); cover of the other sites: none)", "what_changes": "the site", "here": "at two top atoms that face each other across a trough (Ga–C₂H₅ and N–H)"}, {"series": "recombinative desorption, as the crystal changes (reaction: C₂H₅* + H* → C₂H₆(g); face: (10-10); cover of the other sites: none; site: two top atoms that face each other across a trough)", "what_changes": "the crystal", "here": "GaN, at two top atoms that face each other across a trough (Ga–C₂H₅ and N–H)"}], "method": {"slab": "The slab has 6 atomic layers, and was built at the bulk's r²SCAN+rVV10 lattice constants. Its lowest two layers are held, as is the underside's ending of H. The top's reconstruction and cover were chosen, and weren't tested against others. For this record DFT relaxed all but the 48 held atoms of the slab's 120 (Ga₄₈C₂H₂₂N₄₈), in a periodic cell of 12.71 by 10.35 Å at 90° (1.32 nm²) that is 25 Å high.", "dft": "Plane-wave PAW DFT in our DFT code, with a cutoff of 510 eV (around which the plane waves fade out), a 2×2 mesh of k-points shifted from Γ by 0.5 and 0.5 of a step, Gaussian smearing of 0.02 eV and a dipole correction. Each gas is one molecule in a box, at the same cutoff. Structures were converged on r²SCAN+rVV10's own forces, to 0.03 eV/Å unless a doubt says otherwise, by our optimiser, in which a learned potential only chooses the next point. Each energy is then a single point with a search for lower electronic states, magnetic ones included. The values in HSE06-D3(BJ), rev-vdW-DF2, RPBE and ωB97M-V are such single points on r²SCAN+rVV10's structures, and not those methods' own minima or saddles. RPBE has no dispersion term, so can put a state that dispersion binds, as it does a large adsorbed molecule, far too high.", "search": "Paths were searched with the potential PET-MAD (PET-MAD-S 1.6, learned from r²SCAN without spin), with D3(BJ) added. From 1 choice of reacting atoms it relaxed 100 poses with the bonds half made, tried to climb from 6 of them to saddles, and drove the bonds from 10 other starts, and found 16 paths, repeats included. 2 of the lowest paths were then tried in DFT. The record gives one that runs downhill from the gas if there is one, and otherwise the lowest, preferring those without side reactions. Each saddle has a negative curvature in DFT, and was followed down on both sides. A lower path, or another reaction altogether, may exist.", "zero_point_terms": "They are harmonic, from the vibrations of 16 atoms at and around the reacting bonds, with all the others held. Each is for r²SCAN+rVV10's own states, and needn't suit a method whose value is between others.", "warnings": "The optimiser's points go through the program's interface for dynamics, which can warn of a trajectory's energy whenever the search jumps to an unrelated structure. A real change of electronic state at a given structure shows against its single point, and is then listed as a doubt."}, "known_errors": ["This sort of step missed our check against measurements. Against 6 measured barriers to the desorption of H₂ from Si, Ge and diamond, and of HCl and HBr from Ge, with zero-point terms added and the lowest of our mechanisms for each, r²SCAN+rVV10 was off by 0.33 eV on average (15% of their mean size), and too high in 4. On the same structures the error was 0.34 eV (15%) in HSE06-D3(BJ), 0.43 eV (19%) in rev-vdW-DF2, 0.49 eV (21%) in RPBE. Of 8 differences over 0.3 eV between those cases, r²SCAN+rVV10 had the right sign in 8, and was off by 0.63 eV (39%) on average. Most of the references rest on desorption peaks with an assumed prefactor, and are uncertain by about 15%. The largest misses, on diamond, are each for one mechanism. ", "In 94 random steps of this kind, a second search with two to four times the tries found a path more than 0.1 eV lower, or one with no barrier, in 6, where barriers averaged 1.0 eV. Six slower ones hadn't ended, and neither search can find a mechanism that wasn't among its routes.", "On our structures, mostly of non-metals, VASP's single points repeated 133 of r²SCAN+rVV10's barriers to 0.008 eV on average (1% of their mean size), and 159 reaction energies to 0.012 eV (1%). A finer k-mesh moved such values by under 0.01 eV on average (under 1%), and by 0.17 eV at most.", "Energies are electronic ones, extrapolated to no smearing, with no zero-point, thermal or entropy terms and no spin–orbit coupling. They hold for this slab and coverage, and the slab's size wasn't varied for this case."], "reacting_bonds": {"site_and_mechanism": "the two groups join and leave", "bonds_to_form": ["C114–H113"], "bonds_to_break": ["Ga2–C114", "N14–H113"]}, "outcome": "One saddle was found on the path.", "values": [{"quantity": "barrier", "definition": "The energy of the saddle less that of the path's start. In RPBE, another of the path's saddles or minima gives a larger value, which is the one given.", "eV": {"r²SCAN+rVV10": 1.47, "HSE06-D3(BJ)": 1.54, "rev-vdW-DF2": 1.4, "RPBE": 1.54, "ωB97M-V": 1.69}, "agreement": "The slab's 4 methods with dispersion span 0.29 eV, or 20% of r²SCAN+rVV10's value.", "zero_point_term_to_add_eV": {"r²SCAN+rVV10": -0.14}}, {"quantity": "reverse barrier", "definition": "The energy of the saddle less that of the path's end.", "eV": {"r²SCAN+rVV10": 0.72, "HSE06-D3(BJ)": 0.74, "rev-vdW-DF2": 0.71, "RPBE": 0.87, "ωB97M-V": 0.88}, "agreement": "The slab's 4 methods with dispersion span 0.17 eV, or 24% of r²SCAN+rVV10's value.", "zero_point_term_to_add_eV": {"r²SCAN+rVV10": -0.13}}, {"quantity": "reaction energy", "definition": "The energy of the products apart less that of the surface before the step. It's negative where the step releases energy. The surface after is the lowest of 2 relaxed forms.", "eV": {"r²SCAN+rVV10": 1.11, "HSE06-D3(BJ)": 1.19, "rev-vdW-DF2": 0.97, "RPBE": 0.47, "ωB97M-V": 1.18}, "agreement": "The slab's 4 methods with dispersion agree on the sign, and span 0.22 eV, or 20% of r²SCAN+rVV10's value. RPBE, without dispersion, has the same sign as r²SCAN+rVV10.", "zero_point_term_to_add_eV": {"r²SCAN+rVV10": -0.04}}, {"quantity": "reaction energy before anything leaves", "definition": "The energy of the path's end less that of the surface before the step.", "eV": {"r²SCAN+rVV10": 0.7, "HSE06-D3(BJ)": 0.74, "rev-vdW-DF2": 0.67, "RPBE": 0.67, "ωB97M-V": 0.75}, "agreement": "The slab's 4 methods with dispersion agree on the sign, and span 0.08 eV, or 11% of r²SCAN+rVV10's value. RPBE, without dispersion, has the same sign as r²SCAN+rVV10.", "zero_point_term_to_add_eV": {"r²SCAN+rVV10": -0.01}}, {"quantity": "desorption energy of what leaves", "definition": "The energy of the products apart less that of the path's end. It includes the surface's relaxation afterwards, and no barrier to it was searched for.", "eV": {"r²SCAN+rVV10": 0.41, "HSE06-D3(BJ)": 0.44, "rev-vdW-DF2": 0.31, "RPBE": -0.2, "ωB97M-V": 0.44}, "agreement": "The slab's 4 methods with dispersion agree on the sign, and span 0.13 eV, or 32% of r²SCAN+rVV10's value. RPBE, without dispersion, has the opposite sign to r²SCAN+rVV10.", "zero_point_term_to_add_eV": {"r²SCAN+rVV10": -0.03}}], "rate_constants": {"about": "log₁₀ of rates in s⁻¹ over one saddle at one site, by harmonic transition-state theory. Each takes its method's energies, and r²SCAN+rVV10's quantum vibrations of the atoms that the zero-point terms cover, with those under 50 cm⁻¹ raised to that. The spread is that of the methods with dispersion. It isn't the whole error, since tunnelling, other paths, anharmonic motion and the other atoms' entropy are left out. None is given where a barrier is too low for the theory, or from a molecule that the method binds by under 3kT. They haven't been checked against measurements, and aren't rates of growth or etching.", "tables": [{"of": "From the path's start over the saddle. In RPBE another saddle or minimum gives a larger rise, so there the step is probably slower.", "rates": [{"celsius": 700, "log10_per_second": {"r²SCAN+rVV10": 5.9, "HSE06-D3(BJ)": 5.5, "rev-vdW-DF2": 6.2, "RPBE": 5.8, "ωB97M-V": 4.8}, "spread_in_decades": 1.4}, {"celsius": 900, "log10_per_second": {"r²SCAN+rVV10": 7.1, "HSE06-D3(BJ)": 6.8, "rev-vdW-DF2": 7.4, "RPBE": 7.1, "ωB97M-V": 6.2}, "spread_in_decades": 1.2}, {"celsius": 1100, "log10_per_second": {"r²SCAN+rVV10": 8.0, "HSE06-D3(BJ)": 7.7, "rev-vdW-DF2": 8.2, "RPBE": 7.9, "ωB97M-V": 7.2}, "spread_in_decades": 1.0}]}, {"of": "Backwards from the path's end over the saddle. The molecule can desorb instead, so this doesn't rank gases by how readily they react.", "rates": [{"celsius": 700, "log10_per_second": {"r²SCAN+rVV10": 8.6, "HSE06-D3(BJ)": 8.5, "rev-vdW-DF2": 8.7, "RPBE": null, "ωB97M-V": 7.8}, "spread_in_decades": 0.9}, {"celsius": 900, "log10_per_second": {"r²SCAN+rVV10": 9.2, "HSE06-D3(BJ)": 9.1, "rev-vdW-DF2": null, "RPBE": null, "ωB97M-V": 8.5}}, {"celsius": 1100, "log10_per_second": {"r²SCAN+rVV10": 9.6, "HSE06-D3(BJ)": 9.5, "rev-vdW-DF2": null, "RPBE": null, "ωB97M-V": 9.0}}]}]}, "states": {"about": "All of these are r²SCAN+rVV10's, unless a key names another method. An atom's number is its place in the cell, and a bonded neighbour is any atom within about 1.3 times the sum of the covalent radii, which at a saddle can be a mere contact. Energies count from the surface before the step, with any arriving gas far away. An imaginary wavenumber is from DFT's curvature along a direction that the optimiser's model gave, so its size is a lower limit. A slab's gap and edges are those of the whole thin slab at its k-points, surface states and underside included, so they aren't the material's own. Those points omit Γ, so they can overstate even the slab's gap, and serve only to compare states. Where a molecule has no bound empty level, its LUMO is a state of its box. The dipole is the whole cell's, and is positive where its positive end is on top.", "in_order": [{"state": "the surface before the step", "is": "a minimum", "energy_eV": 0.0, "lengths_Å": {"C114–H113": 2.53, "Ga2–C114": 1.98, "N14–H113": 1.02}, "bonded_neighbours_Å": {"Ga2": "N6 1.89, N22 2.04, N23 2.04, C114 1.98", "N14": "H113 1.02, Ga10 1.89, Ga19 1.98, Ga18 1.98", "H113": "N14 1.02", "C114": "H119 1.10, H120 1.10, C115 1.53, Ga2 1.98"}, "bader_charges_e": {"Ga2": 1.54, "N14": -1.48, "H113": 0.4, "C114": -0.35}, "gap_eV": {"r²SCAN+rVV10": 2.05, "HSE06-D3(BJ)": 2.87}, "band_edges_from_the_vacuum_eV": {"r²SCAN+rVV10": {"highest_filled": -5.26, "lowest_empty": -3.22}, "HSE06-D3(BJ)": {"highest_filled": -5.7, "lowest_empty": -2.83}}, "dipole_e_Å": 0.22}, {"state": "the path's start", "is": "a minimum", "energy_eV": -0.05, "lengths_Å": {"C114–H113": 2.63, "Ga2–C114": 1.98, "N14–H113": 1.02}, "bonded_neighbours_Å": {"Ga2": "N6 1.89, N23 2.03, N22 2.04, C114 1.98", "N14": "H113 1.02, Ga10 1.89, Ga19 1.98, Ga18 1.98", "H113": "N14 1.02", "C114": "H120 1.09, H119 1.10, C115 1.53, Ga2 1.98"}, "bader_charges_e": {"Ga2": 1.55, "N14": -1.48, "H113": 0.39, "C114": -0.34}, "gap_eV": {"r²SCAN+rVV10": 2.03, "HSE06-D3(BJ)": 2.85}, "dipole_e_Å": 0.28}, {"state": "the saddle", "is": "a saddle", "energy_eV": 1.42, "lengths_Å": {"C114–H113": 1.38, "Ga2–C114": 2.2, "N14–H113": 1.4}, "angles_deg": {"Ga2–C114–H113": 74, "N14–H113–C114": 173}, "imaginary_wavenumber_per_cm": 1368, "bonded_neighbours_Å": {"Ga2": "N6 1.86, N23 1.95, N22 1.95, C114 2.20", "N14": "Ga10 1.85, Ga18 1.94, Ga19 1.94", "H113": "C114 1.38", "C114": "H119 1.10, H120 1.10, H113 1.38, C115 1.53, Ga2 2.20"}, "bader_charges_e": {"Ga2": 1.63, "N14": -1.57, "H113": 0.38, "C114": -0.44}, "gap_eV": {"r²SCAN+rVV10": 2.4, "HSE06-D3(BJ)": 3.25}, "dipole_e_Å": 0.38}, {"state": "the path's end", "is": "a minimum", "energy_eV": 0.7, "lengths_Å": {"C114–H113": 1.11, "Ga2–C114": 2.88, "N14–H113": 2.52}, "bonded_neighbours_Å": {"Ga2": "N6 1.82, N22 1.91, N23 1.91", "N14": "Ga10 1.81, Ga19 1.89, Ga18 1.89", "H113": "C114 1.11", "C114": "H120 1.09, H119 1.09, H113 1.11, C115 1.52"}, "bader_charges_e": {"Ga2": 1.59, "N14": -1.59, "H113": -0.04, "C114": 0.01}, "gap_eV": {"r²SCAN+rVV10": 2.68, "HSE06-D3(BJ)": 3.51}, "dipole_e_Å": 0.38}, {"state": "the surface after the step", "is": "a minimum", "bonded_neighbours_Å": {"Ga2": "N6 1.81, N22 1.90, N23 1.90", "N14": "Ga10 1.81, Ga19 1.88, Ga18 1.88"}, "bader_charges_e": {"Ga2": 1.55, "N14": -1.59}, "gap_eV": {"r²SCAN+rVV10": 2.66, "HSE06-D3(BJ)": 3.49}, "band_edges_from_the_vacuum_eV": {"r²SCAN+rVV10": {"highest_filled": -5.93, "lowest_empty": -3.26}, "HSE06-D3(BJ)": {"highest_filled": -6.32, "lowest_empty": -2.84}}, "dipole_e_Å": 0.14}, {"state": "the leaving gas", "is": "a molecule of C₂H₆", "lengths_Å": {"C114–H113": 1.09}, "bonded_neighbours_Å": {"H113": "C114 1.09", "C114": "H120 1.09, H113 1.09, H119 1.09, C115 1.52"}, "bader_charges_e": {"H113": -0.02, "C114": 0.06}, "homo_lumo_gap_eV": {"r²SCAN+rVV10": 8.36, "HSE06-D3(BJ)": 8.75}}]}, "structures": {"about": "Positions in Å of the reacting groups and the atoms that hold them, with the vacuum along +z. The slab is periodic in its plane, so two bonded atoms may be printed a cell apart. The minima and saddles are r²SCAN+rVV10's.", "the path's start": "Ga2 4.77 2.66 14.08; N6 4.76 4.54 13.87; Ga10 4.76 -2.59 13.61; N14 4.76 -0.71 13.87; Ga18 3.12 0.01 13.02; Ga19 6.41 0.01 13.03; N22 3.20 1.92 13.00; N23 6.33 1.92 13.01; H113 4.76 -0.42 14.85; C114 4.67 1.97 15.93; C115 3.22 1.77 16.39; H116 3.14 1.50 17.45; H117 2.64 2.69 16.26; H118 2.71 0.97 15.83; H119 5.26 1.06 16.09; H120 5.15 2.73 16.55", "the saddle": "Ga2 4.77 2.58 13.87; N6 4.76 4.44 13.92; Ga10 4.76 -2.40 13.66; N14 4.76 -0.56 13.90; Ga18 3.13 -0.02 13.02; Ga19 6.40 -0.02 13.02; N22 3.17 1.91 12.97; N23 6.37 1.91 12.97; H113 4.78 0.52 14.79; C114 4.71 1.49 15.78; C115 3.29 1.51 16.35; H116 3.28 1.47 17.44; H117 2.77 2.44 16.07; H118 2.70 0.67 15.97; H119 5.34 0.76 16.31; H120 5.24 2.43 16.03", "the path's end": "Ga2 4.76 2.72 13.68; N6 4.76 4.52 13.90; Ga10 4.76 -2.45 13.63; N14 4.76 -0.66 13.89; Ga18 3.18 -0.04 13.08; Ga19 6.35 -0.04 13.08; N22 3.18 1.91 12.99; N23 6.35 1.91 13.00; H113 4.75 1.32 15.44; C114 4.50 1.81 16.40; C115 3.00 2.00 16.55; H116 2.73 2.20 17.59; H117 2.65 2.88 15.98; H118 2.45 1.12 16.23; H119 4.89 1.09 17.13; H120 5.05 2.74 16.51"}, "run_times": ["relaxations with the learned potential PET-MAD and D3(BJ) (120 atoms): 34 s on 8 vCPUs (AMD EPYC).", "search for the step's paths with the learned potential PET-MAD and D3(BJ) (120 atoms): 925 s on 16 vCPUs (Intel Xeon).", "r²SCAN+rVV10 relaxation in our DFT code, with the learned potential PET-MAD choosing the steps, 3 runs (112 to 120 atoms): 103 to 179 s each on 16 vCPUs (AMD EPYC, Intel Xeon).", "r²SCAN+rVV10 single point in our DFT code, with a search for lower electronic states, 7 runs (112 to 120 atoms): 130 to 275 s each on 16 vCPUs (AMD EPYC, Intel Xeon, Intel Xeon 6975P-C).", "r²SCAN+rVV10 search for saddles and their ends in our DFT code, with the learned potential PET-MAD choosing the steps (120 atoms): 1,095 s on 16 vCPUs (Intel Xeon).", "r²SCAN+rVV10 relaxation of a molecule in our DFT code, with the learned potential PET-MAD choosing the steps (8 atoms): 60 s on 8 vCPUs (Intel Xeon).", "r²SCAN+rVV10 single point of a molecule in our DFT code, with a search for lower electronic states (8 atoms): 27 s on 8 vCPUs (Intel Xeon).", "rev-vdW-DF2 single point of a molecule in our DFT code, with a search for lower electronic states (8 atoms): 20 s on 8 vCPUs (Intel Xeon).", "RPBE single point of a molecule in our DFT code, with a search for lower electronic states (8 atoms): 8 s on 8 vCPUs (AMD EPYC).", "HSE06-D3(BJ) single point of a molecule in our DFT code, with a search for lower electronic states (8 atoms): 53 s on 8 vCPUs (Intel Xeon).", "ωB97M-V single point of a molecule in our DFT code, with a search for lower electronic states (8 atoms): 62 s on 8 vCPUs (Intel Xeon).", "rev-vdW-DF2 single point in our DFT code, with a search for lower electronic states (120 atoms): 99 s on 16 vCPUs (AMD EPYC).", "RPBE single point in our DFT code, with a search for lower electronic states (120 atoms): 67 s on 16 vCPUs (AMD EPYC).", "HSE06-D3(BJ) single point in our DFT code, with a search for lower electronic states (120 atoms): 2,414 s on 16 vCPUs (Intel Xeon).", "ωB97M-V single point in our DFT code, with a search for lower electronic states (120 atoms): 2,780 s on 16 vCPUs (AMD EPYC).", "rev-vdW-DF2 single points on 4 structures in our DFT code, with a search for lower electronic states (120 atoms): 308 s on 16 vCPUs (AMD EPYC).", "RPBE single points on 4 structures in our DFT code, with a search for lower electronic states (120 atoms): 362 s on 16 vCPUs (AMD EPYC).", "HSE06-D3(BJ) single points on 4 structures in our DFT code, with a search for lower electronic states (120 atoms): 2,917 s on 16 vCPUs (AMD EPYC).", "ωB97M-V single points on 4 structures in our DFT code, with a search for lower electronic states (120 atoms): 30,122 s on 16 vCPUs (Intel Xeon).", "r²SCAN+rVV10 force constants by finite differences in our DFT code, 5 runs (112 to 120 atoms): 817 to 3,330 s each on 16 vCPUs (AMD EPYC, Intel Xeon).", "r²SCAN+rVV10 force constants by finite differences in our DFT code (8 atoms): 337 s on 8 vCPUs (Intel Xeon)."]}